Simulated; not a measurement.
{"formula": "La12Ni6Si", "space_group": "Im-3", "property": "electric field gradients and quadrupole couplings", "method": {"name": "r²SCAN", "program": "our DFT code", "known_error": "In our tests on 74 crystals, 83 quadrupole couplings of various elements lay typically 10% from the measured ones, and within 25% four times in five, though small ones can be far off."}, "notes": ["The gradients are for atoms at rest. Vzz is the tensor's principal value of largest size. A coupling is the size of eQVzz/h, for the isotope's tabulated quadrupole moment Q (Stone, IAEA, INDC(NDS)-0833, 2021).", "The gradient at Ni is less sure than the known error says. In our repeats of gradients over 0.3 × 10²¹ V/m² that passed our other checks, our DFT code's and VASP's sizes differed by over a quarter at 17 of 48 sites of Ni and 12 of 44 of Ir, against 4% of all others."], "caution": "Some of these results are doubtful; see the notes after them.", "structure": {"cell": {"a": 10.133}, "sites": [["La", "24g", 0, 0.1785, 0.3086], ["Ni", "12e", 0.1271, 0, 0.5], ["Si", "2a", 0, 0, 0]], "relaxed_in": "r²SCAN", "starting_structure": "a calculated one from the Alexandria database"}, "values": {"sites": {"La": {"Vzz_1e21_V_per_m2": -5.64, "asymmetry": 0.67, "Vzz_axis": "at 70° to its shortest bond (to Ni)", "isotope": "139La", "quadrupole_coupling_size_MHz": 28.1, "highest_NQR_line_MHz": 5.74}, "Ni": {"Vzz_1e21_V_per_m2": 6.85, "asymmetry": 0.43, "isotope": "61Ni", "quadrupole_coupling_size_MHz": 26.8, "highest_NQR_line_MHz": 13.8}, "Si": {"Vzz_1e21_V_per_m2": 0.0}}}, "ground_state": {"method": "r²SCAN", "program": "our DFT code", "energy_above_hull_meV_per_atom": 36, "magnetic_order": "none"}, "notes_on_the_results": {"notes": ["At Ni, a coarser mesh of k-points may change the gradient by up to a quarter, or by 0.04 × 10²¹ V/m² where it is small."]}, "run_times": {"this_property": ["Our DFT code, r²SCAN single point with electric field gradients, 2 runs (19 atoms): 11 s (6×6×6 k-mesh) and 21 s (8×8×8 k-mesh) on 16 vCPUs (AMD EPYC)."]}}